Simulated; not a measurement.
{"property": "adsorption energy", "adsorbate": "TaF5", "adsorbate_name": "tantalum pentafluoride", "adsorbate_formula": "F5Ta", "surface": "bare Cu(111)", "series": ["Adsorption of compounds of Ta on bare Cu(111), changing the ligands", "Adsorption of the compounds MF5 on bare Cu(111), changing the central atom M", "Adsorption of TaF5 on the close-packed faces of bare metals, changing the metal", "Adsorption of TaF5 on the metals, nitrides and oxides that meet in selective deposition, changing the surface"], "definition": "The energy of the slab with one adsorbate, less those of the relaxed clean slab and the free adsorbate, so that a negative one means binding. It has no zero-point, thermal or spin–orbit term.", "method": "Plane-wave PAW DFT, with a dipole correction and Gaussian smearing of 0.2 eV, extrapolated to none. r²SCAN+rVV10 relaxed the slabs at a cutoff of 570 eV with a shifted 2×2 mesh, and their energies are single points with a shifted 4×4 mesh. rev-vdW-DF2 and vdW-DF2 each relaxed the lowest structure and its references again, with no search of its own (so a looser form may be lower in it) and with the slab scaled to its own lattice, at 510 eV (570 for vdW-DF2). The free adsorbate is in a box, at Γ with 0.01 eV of smearing. The DFT code's cutoffs are the middle of a smooth edge, and its single points have its search for lower electronic states. The slab's runs have no spin.", "slab": "The slab was cut from the bulk crystal, with 4 atomic layers. The lowest 2 are held at the bulk's places. Its cell has 64 Cu, and one adsorbate on one side, which is 1.14 per nm².", "search": "The learned potential PET-MAD with D3 and another learned potential proposed poses from 208 starts and 48 further moves. DFT took a few steps in 10 trials, and went on to relax 4. The search was for the whole molecule, and didn't look for its reactions, whose products may lie much lower. Starts were put in contact, so a barrier may lie between the gas and a structure here.", "known_errors": "Against 16 measured energies of NH₃ and small organic molecules on Cu, Ag, Au and Pt, r²SCAN+rVV10 failed our check. It missed them by 0.22 eV on average (31% of their mean), always binding too strongly, and changes between like cases by 0.22 eV (42%). The other methods' errors in the energies were 11% in rev-vdW-DF2, 34% in vdW-DF2 and 55% in RPBE (4 cases). None of those adsorbates had F or Ta. Against the RPA on its own structures, on Cu, Ru, Mo and TiN, r²SCAN+rVV10 bound molecules more strongly by 0.42 eV on average (44%, in 38 cases), and atoms and radicals by 0.45 eV (12%, in 17). rev-vdW-DF2 did so by 21% and 13%. In 70 random cases, two searches that were at least as thorough as this one differed by over 0.05 eV in five (by up to 1.2 eV, or about 50%), and in a sixth only one of them found a minimum with the molecule whole. So a lower structure is missed in a few per cent or more. In 25 cases, 1.3 to 2 times the area moved the energy by 0.02 eV on average (1%), and 0.19 at most. On ten metallic faces two more held layers moved CO's and O's energies by 0.06 eV on average (2%), and by 0.13 at most.", "notes": ["The energies count from a single molecule, but its vapour can be largely dimers or larger clusters, from which it would bind less strongly."], "adsorption_energy_eV": {"r²SCAN+rVV10": -0.65, "rev-vdW-DF2": -0.34, "vdW-DF2": -0.31}, "agreement": "The 3 functionals agree on the sign. They span 0.34 eV, or 52% of r²SCAN+rVV10's value.", "log10_of_the_desorption_rate_per_s": {"about": "Only an estimate, which takes the binding energy for the barrier. Its prefactor of 1e16 per second is assumed, and could be off by two or three powers of ten. Each 0.1 eV of error in the energy is about another, and r²SCAN+rVV10 mostly binds too strongly, so the true rate is probably higher, and may lie outside the range. A reaction may come first.", "150 °C": {"r²SCAN+rVV10": 8, "range_over_the_functionals": [8, 12]}, "300 °C": {"r²SCAN+rVV10": 10, "range_over_the_functionals": [10, 13]}}, "in_r²SCAN+rVV10": {"geometry": {"about": "A bond here is a distance within 0.4 Å of the sum of two covalent radii, or 0.3 Å with H.", "binding": "Its Ta is bonded to 1 Cu of the surface.", "bonds_to_the_surface": {"adsorbate Ta (which had bonds to 5 F) to surface Cu": {"ang": [2.95], "bond_index_ICOBI": [0.2]}}, "height_of_its_lowest_F_over_the_outermost_Cu_ang": 2.43, "its_most_changed_bonds_free_and_adsorbed_ang": {"Ta–F": [[1.842, 1.906], [1.842, 1.881], [1.877, 1.898], [1.877, 1.895]]}, "largest_move_in_the_slab_but_for_H_ang": {"Cu": 0.04}, "shortest_distance_to_its_periodic_images_ang": 6.32}, "parts_of_the_energy_eV": {"straining_the_slab": 0.02, "straining_the_adsorbate": 0.6, "between_its_periodic_images_without_the_slab": 0.0, "joining_the_two_in_those_shapes": -1.27}, "rVV10's_term_within_the_whole_eV": -0.4, "bader_charges_e": {"net_on_the_adsorbate's_atoms": -0.3, "at_its_closest_bonds_before_and_after": {"adsorbate Ta (which had bonds to 5 F)": [3.2, 3.1], "surface Cu": [-0.03, -0.18]}}, "dipole_of_the_free_adsorbate_debye": 0.01, "work_function_clean_and_covered_eV": [4.93, 5.34], "d_band_centre_of_the_clean_site_from_the_fermi_level_eV": {"Cu": -2.6}, "vibrations": {"about": "Harmonic and unscaled. The slab is fixed but for atoms bonded to the adsorbate (unless 6.5 or more times as heavy as their partner), so some modes are partly the slab's. The zero-point change is with all of it fixed. The adsorbed list has only modes with over 12% of their kinetic energy on the adsorbate, so it may lack the Cu–Ta stretching against the surface, in which mostly the slab's lighter atom moves. Modes against the surface are rough, and those under 100 cm⁻¹ aren't listed.", "free_per_cm": [738, 713, 711, 660, 649, 280, 279, 237, 204, 203, 104, 102], "adsorbed_per_cm": [692, 661, 610, 587, 578, 268, 221, 218, 202, 165, 146, 143, 103], "change_of_zero_point_energy_on_adsorption_eV": -0.01}, "structure": {"about": "In Å, from the slab's nearest atom, with z along the outward normal.", "cell_ang": [[10.07, 0.0, 0.0], [-5.035, 8.721, 0.0], [0.0, 0.0, 27.0]], "adsorbate": ["Ta 0.75 -1.32 2.74", "F 1.68 -2.95 2.69", "F -0.90 -2.23 2.55", "F 0.70 -1.19 4.58", "F 2.37 -0.35 2.52", "F -0.18 0.32 2.41"], "nearest_atoms_of_the_slab": ["Cu 0.00 0.00 0.00", "Cu 2.52 0.00 0.02", "Cu -1.25 -2.18 0.02", "Cu 1.25 -2.16 -0.04", "Cu 2.52 -4.35 -0.03", "Cu -1.26 2.20 -0.04", "Cu -2.53 0.01 -0.03", "Cu 1.26 2.20 -0.04", "Cu 3.78 -2.18 -0.04", "Cu 0.00 -4.37 -0.03", "Cu 5.04 0.00 -0.03", "Cu -2.52 -4.36 -0.02", "Cu -3.78 -2.18 -0.02", "Cu 3.77 2.19 -0.03"]}}, "as_the_other_functionals_relaxed_it": {"rev-vdW-DF2": {"lattice_longer_by_percent": 1.3, "bond_from_its_Ta_to_Cu_ang": 3.18}, "vdW-DF2": {"lattice_longer_by_percent": 5.4, "bond_from_its_Ta_to_Cu_ang": 3.33}}, "orbital_levels_from_the_vacuum_eV": {"about": "An empty level within 1.2 eV of the vacuum is left out.", "r²SCAN+rVV10": {"free_adsorbate": {"highest_filled": -10.66, "lowest_empty": -3.19}}}, "runs_below": "They are those on the slab with its adsorbate, and any that ran out of memory. The references' had like inputs, and are left out with their warnings. The first steps were stopped after six on purpose, which the DFT code can call a failure.", "run_times": ["relaxations with a learned potential, and not DFT (70 atoms): 16 s on one shared H100.", "search for poses with the learned potential PET-MAD-S 1.6.0 and D3 (70 atoms): 849 s on 16 vCPUs (AMD EPYC).", "r²SCAN+rVV10 first steps from several poses in the DFT code, 3 runs (70 atoms): 440 to 772 s each on 8 vCPUs (AMD EPYC).", "r²SCAN+rVV10 relaxation, 4 runs (70 atoms): 83 to 226 s each on 8 vCPUs (AMD EPYC).", "r²SCAN+rVV10 forces at displaced structures, for vibrations, in the DFT code (70 atoms): 2,996 s on 8 vCPUs (AMD EPYC).", "r²SCAN+rVV10 single point (70 atoms): 609 s on 16 vCPUs (AMD EPYC).", "rev-vdW-DF2 relaxation (70 atoms): 182 s on 8 vCPUs (AMD EPYC).", "rev-vdW-DF2 single point (70 atoms): 139 s on 16 vCPUs (AMD EPYC).", "vdW-DF2 relaxation (70 atoms): 525 s on 8 vCPUs (AMD EPYC).", "vdW-DF2 single point (70 atoms): 132 s on 16 vCPUs (AMD EPYC)."]}